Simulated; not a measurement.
{"title": "Next cycle's ligand exchange, on α-cristobalite SiO₂(101) with 4.9 single silanols per nm²: first GeCl₄ binds at O–H and loses Cl as HCl; then H₂O replaces the grafted group's Cl with OH, releasing HCl (three times); and in this step ZnEt₂ binds at the grafted group's O–H and loses Et as C₂H₆", "sort": "next cycle's ligand exchange", "process": "Steps of this sort occur in a precursor's half-cycle of atomic layer deposition. These molecules and this surface are one of many combinations that were calculated for comparison, and need not be a working process.", "equation": "Ge–O–H* + ZnEt₂ → Ge–O–ZnEt* + C₂H₆", "notation": "A star marks what is bound to the surface. The atoms before a grafted atom count the surface's hydrogens that its ligands have taken, and it may be bonded to more. Et is ethyl.", "surface": "α-cristobalite SiO₂(101) with 4.9 single silanols per nm², carrying the product of O–H* + GeCl₄ → O–GeCl₃* + HCl, and then of O–GeCl₃* + H₂O → O–GeCl₂(OH)* + HCl, and then of O–GeCl₂(OH)* + H₂O → O–GeCl(OH)₂* + HCl, and then of O–GeCl(OH)₂* + H₂O → O–Ge(OH)₃* + HCl. Its Ge atom is bonded to one O of the face's own", "molecules": ["GeCl₄, germanium tetrachloride", "H₂O, water", "ZnEt₂, diethylzinc (DEZ)", "C₂H₆, ethane"], "series": [{"series": "on α-cristobalite SiO₂(101) with 4.9 single silanols per nm², at a grafted M–OH: ZnEt₂ binds at O–H and loses Et as C₂H₆", "what_changes": "the hydroxide or amide that is grafted beneath", "here": "Ge(OH)₃"}], "method": {"slab": "The slab was cut from the bulk crystal, with two sheets of tetrahedra. Its lowest layers are held at the bulk's places, and their cut bonds are capped with H. Its top was annealed with the learned potential PET-MAD-S 1.6, and r²SCAN+rVV10 then chose among several forms. The cell has r²SCAN+rVV10's own lattice constants. For this record DFT relaxed all but the 40 held atoms of the slab's 118 (GeSi₃₂H₁₈O₆₇), in a periodic cell of 12.86 by 12.86 Å at 99° (1.63 nm²) that is 27.5 Å high. Any DFT that went into making the slab beforehand, as for its lattice constants, was done in our DFT code, another plane-wave PAW code.", "dft": "Plane-wave PAW DFT in VASP 6.6.1, with a cutoff of 500 eV, the Γ point alone, Gaussian smearing of 0.01 eV and a dipole correction. Each gas is one molecule in a box, at the same cutoff. The PAW datasets are VASP's C_GW_new, Ge_d, H_GW, O_GW_new, Si and Zn_GW, whose projectors are applied in real space on slabs. Structures were converged on r²SCAN+rVV10's own forces, to 0.03 eV/Å unless a doubt says otherwise, by our optimiser, in which a learned potential only chooses the next point. Each energy is then a single point from a fresh start, with its total moment held at a whole number. Where a closed shell on a slab had orbitals that polarise easily, or a narrow gap, a start with opposed moments was tried too, and a triplet if that won, if the gap was narrow or, in r²SCAN+rVV10, if one atom had filled and empty levels close together. A molecule with a small gap was tried at other total moments. Other methods began from r²SCAN+rVV10's moments, and on a slab kept an open shell's total. The lowest state is given, and that search can miss a lower one. The values in HSE06-D3(BJ), rev-vdW-DF2 and RPBE are such single points on r²SCAN+rVV10's structures, and not those methods' own minima or saddles. RPBE has no dispersion term, so can put a state that dispersion binds, as it does a large adsorbed molecule, far too high. Short launches in RPBE start each run, seed its spins, and print the charges of r²SCAN+rVV10's orbitals, which they then hold still. Their energies and forces, of which VASP can warn, aren't used.", "search": "Paths were searched with the potential PET-MAD (PET-MAD-S 1.6, learned from r²SCAN without spin), with D3(BJ) added. From 8 choices of reacting atoms it relaxed 224 poses with the bonds half made, tried to climb from 32 of them to saddles, and drove the bonds from 20 other starts, and found 50 paths, repeats included. The choices were of these sorts: at an OH bonded to one Ge, with that group's own hydrogen; at an OH bonded to one Ge, with the proton of a neighbour, an OH bonded to one Ge. A second learned potential made 192 further searches for saddles and relaxed 200 poses of the adsorbed gas. The path that is given began as the second potential's proposal. 10 of the lowest paths were then tried in DFT. The record gives one that runs downhill from the gas if there is one, and otherwise the lowest, preferring those without side reactions. Each saddle has a negative curvature in DFT, and was followed down on both sides. A lower path, or another reaction altogether, may exist. Any barrier between the gas and the path's start wasn't searched for in DFT.", "clusters": "A value “on a cluster” is the slab's in HSE06-D3(BJ), plus the named method's less HSE06-D3(BJ)'s on C4H18GeO3SiZn, which is cut from each structure around the reacting atoms, with H on its 5 cut bonds. A gas is its own cluster. Those runs are PySCF's, all-electron and scalar-relativistic (X2C), with density fitting and no counterpoise correction. The functionals are in x2c-TZVPPall with added diffuse functions, and the VV10 and rVV10 terms are evaluated on densities that were converged without them. CCSD(T) is on restricted Hartree–Fock orbitals in x2c-TZVPPall, with a frozen core, and without the empty natural orbitals that MP2 and HSE06 hardly fill. MP2 adds those orbitals and the step to x2c-QZVPPall with diffuse functions, without extrapolating. Whatever the cluster leaves out, such as most of a molecule's binding by dispersion, stays the hybrid's. As a test of the cut, the change from r²SCAN+rVV10 to HSE06-D3(BJ) in the barrier differs by 0.09 eV between cluster and slab, or 11% of that value. In six other cases, ωB97M-V's values on a cluster lay a mean 0.07 eV (6%) from its values on the whole slab in our DFT code, mostly binding more, and 0.19 eV (25%) for one adsorption.", "zero_point_terms": "They are harmonic, from the vibrations of 22 atoms at and around the reacting bonds, with all the others held. Each is for r²SCAN+rVV10's own states, and needn't suit a method whose value is between others. DFT's are from central differences of 0.03 Å, which soften the turning of an X–H, so that a free H₂'s or HF's reads up to about 200i cm⁻¹. "}, "known_errors": ["This sort of step missed our check against measurements. Against 4 measured apparent activation energies, of silanes with silica's OH and of water with Al–CH₃, with zero-point terms added, r²SCAN+rVV10 was off by 0.27 eV on average (31% of their mean size), and too low in 2. On the same structures the error was 0.26 eV (30%) in HSE06-D3(BJ), 0.28 eV (33%) in rev-vdW-DF2, 0.48 eV (56%) in RPBE. Of 5 differences over 0.3 eV between those cases, r²SCAN+rVV10 had the right sign in 3, and was off by 0.45 eV (55%) on average. One reference was measured in supercritical CO₂, and one is our slope through two measured rates. No barrier of a metal precursor, or on a nitride, was checked. As a rough test of energies, one molecule's ligand exchanges in r²SCAN+rVV10 released this share of a whole cycle's measured heat, which includes the film's condensation: 72% for Al₂O₃. These checks, and any counts of repeated searches, are from calculations in our DFT code, another code. On our DFT code's structures for 81 cases, VASP's barriers and energies differed from that code's by a mean 0.016 eV in r²SCAN+rVV10 (1.4% of their mean size), by 0.009 eV or less in HSE06-D3(BJ) and RPBE (under 1%), and by 0.031 eV in rev-vdW-DF2 (3%). In the 38 quickest of 64 cases that were repeated whole, r²SCAN+rVV10's values differed by a median 0.013 eV (1%). But three of those searches ended with another path or site, and had values up to fourfold, or 1.5 eV, apart.", "In 97 random steps of this kind, searched with one potential, a second search with twice the tries found a path more than 0.1 eV lower, or one with no barrier, in 16, where barriers averaged 0.9 eV. Three slower ones hadn't ended, and neither search can find a mechanism that wasn't among its routes.", "In our DFT code, a finer k-mesh moved barriers and reaction energies by under 0.01 eV on average (under 1%), and by 0.17 eV at most.", "Energies are electronic ones, extrapolated to no smearing, with no zero-point, thermal or entropy terms and no spin–orbit coupling. They hold for this slab and coverage, and the slab's size wasn't varied for this case."], "doubts": ["Some of these results are doubtful; see the notes after them."], "reacting_bonds": {"site_and_mechanism": "at an OH bonded to one Ge, with the proton of a neighbour, an OH bonded to one Ge", "bonds_to_form": ["H114–C121", "Zn119–O117"], "bonds_to_break": ["O113–H114", "Zn119–C121"], "pairs_that_the_search_drew_together": ["H118–O113"], "bonds_free_to_break_or_stay": ["O117–H118"]}, "outcome": "One saddle was found on the path.", "values": [{"quantity": "barrier", "definition": "The energy of the saddle less that of the adsorbed complex. The path itself starts 0.40 eV above the latter, and no barrier between those two was calculated.", "eV": {"r²SCAN+rVV10": 0.8, "CCSD(T) on a cluster": 0.82, "HSE06-D3(BJ)": 0.9, "rev-vdW-DF2": 0.86, "RPBE": 0.66, "ωB97M-V on a cluster": 0.93}, "agreement": "The slab's 3 methods with dispersion span 0.10 eV, or 12% of r²SCAN+rVV10's value.", "zero_point_term_to_add_eV": {"r²SCAN+rVV10": -0.13}}, {"quantity": "saddle's energy from the gas", "definition": "The energy of the saddle less that of the reactants apart. It's negative where the saddle lies below the gas's level.", "eV": {"r²SCAN+rVV10": -0.02, "CCSD(T) on a cluster": 0.03, "HSE06-D3(BJ)": 0.12, "rev-vdW-DF2": 0.24, "RPBE": 1.17, "ωB97M-V on a cluster": 0.16}, "agreement": "The slab's 3 methods with dispersion lie on both sides of zero, and span 0.26 eV.", "zero_point_term_to_add_eV": {"r²SCAN+rVV10": -0.1}}, {"quantity": "reverse barrier", "definition": "The energy of the saddle less that of the path's end.", "eV": {"r²SCAN+rVV10": 1.86, "CCSD(T) on a cluster": 1.99, "HSE06-D3(BJ)": 1.92, "rev-vdW-DF2": 1.81, "RPBE": 1.88, "ωB97M-V on a cluster": 2.03}, "agreement": "The slab's 3 methods with dispersion span 0.11 eV, or 6% of r²SCAN+rVV10's value.", "zero_point_term_to_add_eV": {"r²SCAN+rVV10": -0.12}}, {"quantity": "largest rise", "definition": "Each method's own largest rise from one state to a later one, between the reactants and the products, among the states that it calculated. In r²SCAN+rVV10 it's from the adsorbed complex to the saddle.", "eV": {"r²SCAN+rVV10": 0.8, "CCSD(T) on a cluster": 0.82, "HSE06-D3(BJ)": 0.9, "rev-vdW-DF2": 0.86, "RPBE": 1.17, "ωB97M-V on a cluster": 0.93}, "agreement": "The slab's 3 methods with dispersion span 0.10 eV, or 12% of r²SCAN+rVV10's value.", "zero_point_term_to_add_eV": {"r²SCAN+rVV10": -0.13}}, {"quantity": "adsorption energy", "definition": "The energy of the adsorbed complex less that of the reactants apart. It's negative where the gas binds, before it reacts. Only places near the reacting sites were searched.", "eV": {"r²SCAN+rVV10": -0.81, "CCSD(T) on a cluster": -0.79, "HSE06-D3(BJ)": -0.79, "rev-vdW-DF2": -0.62, "RPBE": 0.51, "ωB97M-V on a cluster": -0.78}, "agreement": "The slab's 3 methods with dispersion agree on the sign, and span 0.19 eV, or 23% of r²SCAN+rVV10's value. RPBE, without dispersion, has the opposite sign to r²SCAN+rVV10.", "zero_point_term_to_add_eV": {"r²SCAN+rVV10": 0.03}}, {"quantity": "reaction energy", "definition": "The energy of the products apart less that of the reactants apart. It's negative where the step releases energy. The surface after was relaxed from this path's end, and may not be in its lowest form.", "eV": {"r²SCAN+rVV10": -1.55, "CCSD(T) on a cluster": -1.62, "HSE06-D3(BJ)": -1.48, "rev-vdW-DF2": -1.28, "RPBE": -0.94, "ωB97M-V on a cluster": -1.55}, "agreement": "The slab's 3 methods with dispersion agree on the sign, and span 0.27 eV, or 17% of r²SCAN+rVV10's value. RPBE, without dispersion, has the same sign as r²SCAN+rVV10.", "zero_point_term_to_add_eV": {"r²SCAN+rVV10": -0.01}}, {"quantity": "reaction energy to the lowest product found", "definition": "The same equation's energy, to the lowest product of a separate search over sites and conformers, which a learned potential proposed and DFT relaxed. No path to that product was calculated. This case's series take this value. Its route or site, before it relaxed: at an OH bonded to one Ge, with the proton of a neighbour, an OH bonded to one Ge. In it O113 is bonded to H118 and Ge112; O117 is bonded to Ge112 and Zn119; H118 is bonded to O113; Zn119 is bonded to O117, C128 and O106. It's the lower of the two in r²SCAN+rVV10, but in RPBE the product of the plain reaction energy lies lower.", "eV": {"r²SCAN+rVV10": -1.61, "HSE06-D3(BJ)": -1.52, "rev-vdW-DF2": -1.37, "RPBE": -0.8}, "agreement": "The slab's 3 methods with dispersion agree on the sign, and span 0.24 eV, or 15% of r²SCAN+rVV10's value. RPBE, without dispersion, has the same sign as r²SCAN+rVV10."}, {"quantity": "reaction energy before anything leaves", "definition": "The energy of the path's end less that of the reactants apart.", "eV": {"r²SCAN+rVV10": -1.87, "CCSD(T) on a cluster": -1.96, "HSE06-D3(BJ)": -1.8, "rev-vdW-DF2": -1.57, "RPBE": -0.71, "ωB97M-V on a cluster": -1.87}, "agreement": "The slab's 3 methods with dispersion agree on the sign, and span 0.30 eV, or 16% of r²SCAN+rVV10's value. RPBE, without dispersion, has the same sign as r²SCAN+rVV10.", "zero_point_term_to_add_eV": {"r²SCAN+rVV10": 0.02}}, {"quantity": "desorption energy of what leaves", "definition": "The energy of the products apart less that of the path's end. It includes the surface's relaxation afterwards, and no barrier to it was searched for.", "eV": {"r²SCAN+rVV10": 0.33, "CCSD(T) on a cluster": 0.34, "HSE06-D3(BJ)": 0.32, "rev-vdW-DF2": 0.29, "RPBE": -0.24, "ωB97M-V on a cluster": 0.32}, "agreement": "The slab's 3 methods with dispersion agree on the sign, and span 0.04 eV, or 12% of r²SCAN+rVV10's value. RPBE, without dispersion, has the opposite sign to r²SCAN+rVV10.", "zero_point_term_to_add_eV": {"r²SCAN+rVV10": -0.03}}], "rate_constants": {"about": "log₁₀ of rates in s⁻¹ over one saddle at one site, by harmonic transition-state theory. Each takes its method's energies, and r²SCAN+rVV10's quantum vibrations of the atoms that the zero-point terms cover, with those under 50 cm⁻¹ raised to that. The spread is that of the methods with dispersion. It isn't the whole error, since tunnelling, other paths, anharmonic motion and the other atoms' entropy are left out. None is given where a barrier is too low for the theory, or from a molecule that the method binds by under 3kT. They haven't been checked against measurements, and aren't rates of growth or etching.", "tables": [{"of": "From the gas over the saddle. It's for a free site and an ideal gas at 1 Torr, and holds while adsorbed molecules mostly desorb again. None is given where they would mostly fill the site.", "rates": [{"celsius": 100, "log10_per_second": {"r²SCAN+rVV10": 1.4, "CCSD(T) on a cluster": 0.8, "HSE06-D3(BJ)": -0.4, "rev-vdW-DF2": -2.0, "RPBE": -14.6, "ωB97M-V on a cluster": -0.9}, "spread_in_decades": 3.4}, {"celsius": 200, "log10_per_second": {"r²SCAN+rVV10": 1.2, "CCSD(T) on a cluster": 0.7, "HSE06-D3(BJ)": -0.2, "rev-vdW-DF2": -1.5, "RPBE": -11.4, "ωB97M-V on a cluster": -0.6}, "spread_in_decades": 2.7}, {"celsius": 300, "log10_per_second": {"r²SCAN+rVV10": 1.1, "CCSD(T) on a cluster": 0.7, "HSE06-D3(BJ)": 0.0, "rev-vdW-DF2": -1.1, "RPBE": -9.3, "ωB97M-V on a cluster": -0.4}, "spread_in_decades": 2.2}, {"celsius": 400, "log10_per_second": {"r²SCAN+rVV10": 1.1, "CCSD(T) on a cluster": 0.7, "HSE06-D3(BJ)": 0.1, "rev-vdW-DF2": -0.8, "RPBE": -7.8, "ωB97M-V on a cluster": -0.2}, "spread_in_decades": 1.9}]}, {"of": "From the adsorbed complex over the saddle. The molecule can desorb instead, so this doesn't rank gases by how readily they react.", "rates": [{"celsius": 100, "log10_per_second": {"r²SCAN+rVV10": 3.3, "CCSD(T) on a cluster": 3.0, "HSE06-D3(BJ)": 1.9, "rev-vdW-DF2": 2.4, "RPBE": null, "ωB97M-V on a cluster": 1.5}, "spread_in_decades": 1.8}, {"celsius": 200, "log10_per_second": {"r²SCAN+rVV10": 5.2, "CCSD(T) on a cluster": 5.0, "HSE06-D3(BJ)": 4.1, "rev-vdW-DF2": 4.5, "RPBE": null, "ωB97M-V on a cluster": 3.8}, "spread_in_decades": 1.4}, {"celsius": 300, "log10_per_second": {"r²SCAN+rVV10": 6.5, "CCSD(T) on a cluster": 6.3, "HSE06-D3(BJ)": 5.6, "rev-vdW-DF2": 5.9, "RPBE": null, "ωB97M-V on a cluster": 5.3}, "spread_in_decades": 1.2}, {"celsius": 400, "log10_per_second": {"r²SCAN+rVV10": 7.4, "CCSD(T) on a cluster": 7.2, "HSE06-D3(BJ)": 6.6, "rev-vdW-DF2": 6.9, "RPBE": null, "ωB97M-V on a cluster": 6.3}, "spread_in_decades": 1.1}]}, {"of": "Backwards from the path's end over the saddle. The molecule can desorb instead, so this doesn't rank gases by how readily they react.", "rates": [{"celsius": 100, "log10_per_second": {"r²SCAN+rVV10": -12.4, "CCSD(T) on a cluster": -14.1, "HSE06-D3(BJ)": -13.1, "rev-vdW-DF2": -11.7, "RPBE": null, "ωB97M-V on a cluster": -14.6}, "spread_in_decades": 2.9}, {"celsius": 200, "log10_per_second": {"r²SCAN+rVV10": -7.5, "CCSD(T) on a cluster": -8.8, "HSE06-D3(BJ)": -8.1, "rev-vdW-DF2": -6.9, "RPBE": null, "ωB97M-V on a cluster": -9.3}, "spread_in_decades": 2.4}, {"celsius": 300, "log10_per_second": {"r²SCAN+rVV10": -4.3, "CCSD(T) on a cluster": -5.4, "HSE06-D3(BJ)": -4.8, "rev-vdW-DF2": -3.8, "RPBE": null, "ωB97M-V on a cluster": -5.8}, "spread_in_decades": 2.0}, {"celsius": 400, "log10_per_second": {"r²SCAN+rVV10": -2.0, "CCSD(T) on a cluster": -3.0, "HSE06-D3(BJ)": -2.5, "rev-vdW-DF2": -1.7, "RPBE": null, "ωB97M-V on a cluster": -3.3}, "spread_in_decades": 1.6}]}]}, "notes": ["HSE06-D3(BJ)'s exact exchange is on VASP's coarser grid (PRECFOCK = Fast). "], "states": {"about": "All of these are r²SCAN+rVV10's, unless a key names another method. An atom's number is its place in the cell, and a bonded neighbour is any atom within about 1.3 times the sum of the covalent radii, which at a saddle can be a mere contact. Energies count from the surface before the step, with any arriving gas far away. An imaginary wavenumber is from DFT's curvature along a direction that the optimiser's model gave, so its size is roughly a lower limit. Stiff vibrations are the harmonic ones above 1300 cm⁻¹, of the atoms around the reacting bonds alone. A slab's gap and edges are those of the whole thin slab at its k-points, surface states and underside included, so they aren't the material's own. Where a molecule has no bound empty level, its LUMO is a state of its box. The dipole is the whole cell's, and is positive where its positive end is on top. Bader's charges are from VASP's smooth valence density, in basins that critic2 found, and in tests lay up to 0.23 e from those of our DFT code (about 6% of Si's, and 10% of H's). ", "in_order": [{"state": "the surface before the step", "is": "a minimum", "lengths_Å": {"O113–H114": 0.98, "H118–O113": 2.68, "O117–H118": 0.98}, "stiff_vibrations_per_cm": [3357, 3437, 3517], "bonded_neighbours_Å": {"O113": "H114 0.98, Ge112 1.77", "H114": "O113 0.98", "O117": "H118 0.98, Ge112 1.76", "H118": "O117 0.98"}, "bader_charges_e": {"O113": -1.31, "H114": 0.69, "O117": -1.3, "H118": 0.69}, "gap_eV": {"r²SCAN+rVV10": 6.47, "HSE06-D3(BJ)": 7.56}, "band_edges_from_the_vacuum_eV": {"r²SCAN+rVV10": {"highest_filled": -8.07, "lowest_empty": -1.61}, "HSE06-D3(BJ)": {"highest_filled": -9.0, "lowest_empty": -1.44}}, "dipole_e_Å": 0.06}, {"state": "the arriving gas", "is": "a molecule of ZnC₄H₁₀", "lengths_Å": {"Zn119–C121": 1.93}, "bonded_neighbours_Å": {"Zn119": "C121 1.93, C128 1.93", "C121": "H125 1.10, H126 1.10, C120 1.53, Zn119 1.93"}, "bader_charges_e": {"Zn119": 0.74, "C121": -0.27}, "homo_lumo_gap_eV": {"r²SCAN+rVV10": 5.14, "HSE06-D3(BJ)": 5.56}}, {"state": "the adsorbed complex", "is": "a minimum off the path, the lowest that was found with the gas whole, which may lie at another site", "energy_eV": -0.81, "lengths_Å": {"Zn119–C121": 1.94, "Zn119–O115": 2.79, "Zn119–Ge112": 3.71}, "bonded_neighbours_Å": {"Ge112": "O98 1.75, O117 1.75, O115 1.76, O113 1.76", "O115": "H116 0.96, Ge112 1.76", "Zn119": "C121 1.94, C128 1.95", "C121": "H125 1.10, H126 1.10, C120 1.53, Zn119 1.94"}, "bader_charges_e": {"Ge112": 2.48, "O115": -1.24, "Zn119": 0.8, "C121": -0.19, "sum over the atoms from the gas": 0.02}, "gap_eV": {"r²SCAN+rVV10": 3.81, "HSE06-D3(BJ)": 4.57}, "dipole_e_Å": -0.02}, {"state": "the path's start", "is": "a minimum", "energy_eV": -0.42, "lengths_Å": {"H114–C121": 2.23, "Zn119–O117": 2.81, "O113–H114": 0.97, "Zn119–C121": 1.96, "H118–O113": 3.43, "O117–H118": 0.98}}, {"state": "the saddle", "is": "a saddle", "energy_eV": -0.02, "lengths_Å": {"H114–C121": 1.44, "Zn119–O117": 2.2, "O113–H114": 1.23, "Zn119–C121": 2.11, "H118–O113": 3.45, "O117–H118": 0.98}, "angles_deg": {"O113–H114–C121": 164, "Zn119–C121–H114": 71, "C121–Zn119–O117": 107, "H118–O117–Zn119": 105}, "imaginary_wavenumber_per_cm": 1062, "bonded_neighbours_Å": {"O113": "H114 1.23, Ge112 1.74", "H114": "O113 1.23", "O117": "H118 0.98, Ge112 1.79, Zn119 2.20", "H118": "O117 0.98", "Zn119": "C128 1.96, C121 2.11, O106 2.18, O117 2.20", "C121": "H126 1.10, H125 1.10, C120 1.53, Zn119 2.11"}, "bader_charges_e": {"O113": -1.24, "H114": 0.46, "O117": -1.28, "H118": 0.68, "Zn119": 1.01, "C121": -0.31}, "gap_eV": {"r²SCAN+rVV10": 4.47, "HSE06-D3(BJ)": 5.26}, "dipole_e_Å": 0.12, "other_bonds_since_the_reactants": "O106–Zn119 formed"}, {"state": "the path's end", "is": "a minimum", "energy_eV": -1.87, "lengths_Å": {"H114–C121": 1.09, "Zn119–O117": 2.19, "O113–H114": 4.29, "Zn119–C121": 3.59, "H118–O113": 3.66, "O117–H118": 0.96}, "bonded_neighbours_Å": {"O113": "H109 1.00, Ge112 1.74", "H114": "C121 1.09", "O117": "H118 0.96, Ge112 1.78, Zn119 2.19", "H118": "O117 0.96", "Zn119": "O106 1.87, O117 2.19, C128 1.94", "C121": "H114 1.09, H126 1.09, H125 1.09, C120 1.52"}, "bader_charges_e": {"O113": -1.26, "H114": 0.0, "O117": -1.29, "H118": 0.67, "Zn119": 1.06, "C121": 0.02}, "gap_eV": {"r²SCAN+rVV10": 4.59, "HSE06-D3(BJ)": 5.37}, "dipole_e_Å": 0.1, "other_bonds_since_the_reactants": "O106–Zn119 and H109–O113 formed, and O106–H109 parted"}, {"state": "the surface after the step", "is": "a minimum", "lengths_Å": {"Zn119–O117": 2.18, "H118–O113": 3.67, "O117–H118": 0.96}, "bonded_neighbours_Å": {"O113": "H109 1.00, Ge112 1.74", "O117": "H118 0.96, Ge112 1.79, Zn119 2.18", "H118": "O117 0.96", "Zn119": "O106 1.87, O117 2.18, C128 1.94"}, "bader_charges_e": {"O113": -1.26, "O117": -1.3, "H118": 0.68, "Zn119": 1.07}, "gap_eV": {"r²SCAN+rVV10": 4.63, "HSE06-D3(BJ)": 5.41}, "band_edges_from_the_vacuum_eV": {"r²SCAN+rVV10": {"highest_filled": -6.5, "lowest_empty": -1.86}, "HSE06-D3(BJ)": {"highest_filled": -7.09, "lowest_empty": -1.68}}, "dipole_e_Å": 0.12, "other_bonds_since_the_reactants": "O106–Zn119 and H109–O113 formed, and O106–H109 parted"}, {"state": "the leaving gas", "is": "a molecule of C₂H₆", "lengths_Å": {"H114–C121": 1.09}, "bonded_neighbours_Å": {"H114": "C121 1.09", "C121": "H114 1.09, H125 1.09, H126 1.09, C120 1.52"}, "bader_charges_e": {"H114": -0.06, "C121": 0.1}, "homo_lumo_gap_eV": {"r²SCAN+rVV10": 8.33, "HSE06-D3(BJ)": 8.75}}]}, "structures": {"about": "Positions in Å of the reacting groups and the atoms that hold them, with the vacuum along +z. The slab is periodic in its plane, so two bonded atoms may be printed a cell apart. The minima and saddles are r²SCAN+rVV10's.", "the path's start": "O106 1.29 14.81 14.25; H109 1.98 14.17 14.51; Ge112 1.02 11.77 15.42; O113 2.56 12.68 15.48; H114 2.64 13.18 16.31; O117 -0.31 12.82 15.82; H118 -0.81 13.17 15.06; Zn119 0.62 15.38 16.55; C120 3.56 15.55 16.74; C121 2.31 15.04 17.48; H122 4.47 15.44 17.34; H123 3.74 15.04 15.79; H124 3.46 16.61 16.49; H125 2.21 15.60 18.42; H126 2.46 14.01 17.84; C127 -2.33 15.69 16.67; C128 -1.05 16.23 16.02; H129 -2.36 15.92 17.74; H130 -3.25 16.12 16.24; H131 -2.40 14.60 16.59; H132 -1.05 16.10 14.93; H133 -0.94 17.31 16.23", "the saddle": "O106 1.36 14.77 14.21; H109 2.04 14.07 14.43; Ge112 1.20 11.77 15.41; O113 2.57 12.85 15.48; H114 2.27 13.69 16.31; O117 -0.18 12.83 15.82; H118 -0.86 12.93 15.12; Zn119 0.51 14.88 16.21; C120 3.39 15.66 16.81; C121 2.30 14.72 17.32; H122 4.00 16.07 17.61; H123 4.06 15.14 16.11; H124 2.96 16.51 16.26; H125 1.66 15.24 18.05; H126 2.73 13.92 17.94; C127 -2.26 15.77 16.83; C128 -0.99 16.14 16.06; H129 -2.10 15.81 17.91; H130 -3.11 16.44 16.61; H131 -2.59 14.75 16.61; H132 -1.15 16.14 14.97; H133 -0.65 17.14 16.34", "the path's end": "O106 1.16 14.75 14.26; H109 2.36 13.76 14.99; Ge112 1.38 11.81 15.42; O113 2.69 12.95 15.46; H114 2.55 17.24 15.62; O117 -0.08 12.75 15.85; H118 -0.83 12.20 16.11; Zn119 -0.35 14.86 15.35; C120 0.72 18.38 15.43; C121 1.75 17.63 16.25; H122 -0.11 18.75 16.05; H123 1.16 19.24 14.92; H124 0.29 17.74 14.65; H125 1.31 16.79 16.79; H126 2.21 18.29 17.00; C127 -1.49 14.98 18.02; C128 -1.52 15.70 16.67; H129 -0.48 14.95 18.44; H130 -2.12 15.48 18.76; H131 -1.83 13.95 17.94; H132 -2.55 15.73 16.29; H133 -1.22 16.75 16.81"}, "notes_on_the_results": {"doubts": ["By the path's end, O106–H109 parted too. The equation doesn't show that, and the energies include it."]}, "run_times": ["search for the lowest product with the learned potential PET-MAD and D3(BJ), 5 runs (117 to 133 atoms): 472 to 731 s each on 16 vCPUs (AMD EPYC, Intel Xeon).", "first guesses at the step's saddles with the learned potential PET-MAD and D3(BJ), 5 runs (117 to 133 atoms): 321 to 787 s each on 16 vCPUs (AMD EPYC, Intel Xeon).", "relaxations with a learned potential, and not DFT, 6 runs (115 to 133 atoms): 27 to 43 s each on one shared H100.", "checks of the proposed structures with the learned potential PET-MAD and D3(BJ), 6 runs (117 to 133 atoms): 31 to 204 s each on 8 vCPUs (AMD EPYC, Intel Xeon).", "search for the step's paths with the learned potential PET-MAD and D3(BJ) (133 atoms): 4,769 s on 16 vCPUs (AMD EPYC).", "searches for saddles and their ends with a learned potential, and not DFT, 3 runs (133 atoms): 42 to 241 s each on one shared H100.", "single points of a molecule or a capped cluster in HSE06-D3(BJ), ωB97M-V, r²SCAN+rVV10, in a triple-zeta basis, in PySCF, 4 runs (8 to 20 atoms): 18 to 163 s each on 8 vCPUs (AMD EPYC, Intel Xeon).", "CCSD(T) of a molecule or a capped cluster in a triple-zeta basis, with MP2 in a quadruple-zeta one, in PySCF, 3 runs (8 to 15 atoms): 13 to 282 s each on 8 vCPUs (AMD EPYC, Intel Xeon).", "single points of a molecule or a capped cluster in HSE06-D3(BJ), ωB97M-V, r²SCAN+rVV10, in a triple-zeta basis, in PySCF, 3 runs (28 atoms): 217 to 591 s each on 16 vCPUs (AMD EPYC, Intel Xeon).", "CCSD(T) of a molecule or a capped cluster in a triple-zeta basis, with MP2 in a quadruple-zeta one, in PySCF, in which at least one calculation stopped for want of memory, 3 runs (28 atoms): 99 to 115 s each on 16 vCPUs (AMD EPYC, Intel Xeon).", "CCSD(T) of a molecule or a capped cluster in a triple-zeta basis, with MP2 in a quadruple-zeta one, in PySCF, in which at least one calculation stopped for want of memory, 2 runs (28 atoms): 121 to 135 s each on 32 vCPUs (Intel Xeon).", "CCSD(T) of a molecule or a capped cluster in a triple-zeta basis, with MP2 in a quadruple-zeta one, in PySCF, 2 runs (28 atoms): 3,105 to 5,014 s each on 60 vCPUs (Intel Xeon).", "CCSD(T) of a molecule or a capped cluster in a triple-zeta basis, with MP2 in a quadruple-zeta one, in PySCF (28 atoms): 4,645 s on 32 vCPUs (AMD EPYC).", "CCSD(T) of a molecule or a capped cluster in a triple-zeta basis, with MP2 in a quadruple-zeta one, in PySCF (20 atoms): 1,841 s on 16 vCPUs (AMD EPYC)."]}